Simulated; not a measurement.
{"formula": "SrPd3Zn9", "space_group": "C2/m", "property": "relaxed structure and formation energy", "method": {"name": "r²SCAN", "program": "dft", "known_error": "On alloys and other crystals with few anions or none in our tests, it missed measured formation enthalpies by 0.05 eV per atom and volumes by 1.5% on average. Its competing phases and elements may have used any of our builds. Put on one zero, their energies agreed within 0.13 meV per atom in nine of ten, but about one magnetic run in fifty ended in another state."}, "notes": ["A learned potential took the relaxation's first steps, and DFT finished it. No distortion of lower symmetry was looked for, except any that an order of spins or orbitals brings, so the crystal may be unstable against one.", "The hull is built from a list of measured and predicted phases of these elements, in the same method. Most of those were relaxed by a learned potential and then loosely by DFT, which in a few left the potential's cell as it was.", "In our tests the cohesive energies of 22 transition metals missed by 0.4 eV per atom on average, and a compound carries its elements' errors in proportion.", "The states at the Fermi level are averaged over about 0.1 eV.", "A label such as Pd1 counts that element's sites, in the structure's order.", "The formation energy is relative to fcc Sr (ferromagnetic in r²SCAN, unlike the real metal; the moments lower that metal by about 8 meV per Sr atom), fcc Pd (ferromagnetic in r²SCAN, unlike the real metal; the moments lower that metal by about 10 meV per Pd atom) and hcp Zn.", "Our list of phases has no other structure of this formula, so none was compared."], "values": {"formation_energy_eV_per_atom": -0.36, "energy_above_hull_meV_per_atom": 56, "cohesive_energy_eV_per_atom": 2.46, "band_gap_eV": 0.0, "states_at_fermi_level_per_eV_per_atom": 0.37, "unenhanced_sommerfeld_coefficient_mJ_per_K2_per_mol_of_atoms": 0.86, "density_g_per_cm3": 7.87, "volume_Å3_per_atom": 16.15, "magnetic_order": "none", "dimensions_of_bonding": 3, "is_polar": false, "nearest_neighbours_Å": {"Zn–Zn": 2.55, "Pd–Zn": 2.59, "Sr–Zn": 3.15}, "neighbours": {"Sr": "14 Zn at 3.15 to 3.48 Å and 6 Pd (2 at 3.39 and 4 at 3.40 Å)", "Pd1": "10 Zn (6 at 2.65 and 4 at 2.71 Å) and 2 Sr at 3.39 Å [icosahedron]", "Pd2": "8 Zn at 2.59 to 2.74 Å, 2 Pd at 2.65 Å and 2 Sr at 3.40 Å [icosahedron]", "Zn1": "8 Zn (4 at 2.55 and 4 at 2.86 Å), 2 Pd at 2.65 Å and 2 Sr at 3.48 Å [icosahedron]", "Zn2": "7 Zn at 2.55 to 2.93 Å, 3 Pd (1 at 2.59, 1 at 2.60 and 1 at 2.65 Å) and 2 Sr at 3.33 and 3.35 Å [distorted icosahedron]", "Zn3": "9 Zn at 2.63 to 3.18 Å, 3 Pd (1 at 2.70, 1 at 2.71 and 1 at 2.74 Å) and 1 Sr at 3.15 Å"}, "lowest_mixture_of_other_formulas": [{"formula": "Sr4Zn51", "space_group": "R-3", "share_of_atoms": 0.45, "formation_energy_eV_per_atom": -0.219, "structure_is_from": "the Materials Project"}, {"formula": "PdZn", "space_group": "P4/mmm", "share_of_atoms": 0.285, "formation_energy_eV_per_atom": -0.596, "structure_is_from": "the Materials Project"}, {"formula": "SrPd2Zn3", "space_group": "P6/mmm", "share_of_atoms": 0.265, "formation_energy_eV_per_atom": -0.558, "structure_is_from": "OQMD"}], "energy_above_that_mixture_meV_per_atom": 56}, "structure": {"cell": {"a": 5.298, "b": 12.513, "c": 6.788, "beta": 111.04}, "sites": [["Sr", "2a", 0, 0, 0], ["Pd", "2c", 0, 0, 0.5], ["Pd", "4e", 0.25, 0.25, 0], ["Zn", "2d", 0, 0.5, 0.5], ["Zn", "8j", 0.1078, 0.386, 0.2283], ["Zn", "8j", 0.1518, 0.1797, 0.3479]], "relaxed_in": "r²SCAN", "before_relaxation": {"source": "a calculated one from the Alexandria database", "space_group": "C2/m", "cell": {"a": 5.356, "b": 12.959, "c": 6.796, "beta": 112.19}, "sites": [["Sr", "2a", 0, 0, 0], ["Pd", "2c", 0, 0, 0.5], ["Pd", "4e", 0.25, 0.25, 0], ["Zn", "2d", 0, 0.5, 0.5], ["Zn", "8j", 0.1086, 0.3856, 0.2265], ["Zn", "8j", 0.1602, 0.1774, 0.3477]]}}, "notes_on_the_results": {"notes": ["No lower state came from starting with parallel or opposed spins."]}, "run_times": {"relaxation_and_ground_state": ["The learned potential PET-MAD, first guess at the structure, which DFT may not use (13 atoms): 15 s on 4 vCPUs (AMD EPYC).", "r²SCAN single point, 2 runs (13 atoms): 24 s (48 k-points, spin-polarised) and 24 s (192 k-points, light settings) on 4 vCPUs (AMD EPYC).", "r²SCAN single point, 9 runs: from 8 s (13 atoms, 192 k-points, spin-polarised, light settings) to 33 s (26 atoms, 96 k-points, spin-polarised, light settings) on 16 vCPUs (AMD EPYC), summing to 2.3 min.", "r²SCAN relaxation (13 atoms, 240 k-points, 6 steps): 18 s on 16 vCPUs (AMD EPYC).", "r²SCAN single point with band energies (13 atoms, 240 k-points, bands at 338 k-points): 17 s on 16 vCPUs (AMD EPYC).", "Together these used 51 vCPU-minutes."]}}